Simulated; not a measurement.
{"formula": "Tl2CS3", "space_group": "C2/c", "property": "band gap under pressure", "method": {"name": "r²SCAN+rVV10, from cells of slightly less and more volume with the shape and atoms relaxed, at 0 K", "program": "dft", "known_error": "In our tests of r²SCAN on nine mostly stiff crystals without moments, the gap's dE/d ln V was on average 1.0 eV from the measured one and its dE/dP 7 meV per GPa, though a soft crystal's error per GPa can be many times that."}, "notes": ["The slopes leave out spin–orbit coupling, which can change them.", "The remaining notes are on the crystal's structure and ground state.", "The gap in r²SCAN+rVV10 is typically 20 to 30% too narrow, by our tests."], "structure": {"cell": {"a": 11.365, "b": 6.227, "c": 9.114, "beta": 118.24}, "sites": [["Tl", "8f", 0.1614, 0.1761, 0.13], ["C", "4e", 0, 0.5456, 0.25], ["S", "4e", 0, 0.8219, 0.25], ["S", "8f", 0.1127, 0.4064, 0.4213]], "relaxed_in": "r²SCAN+rVV10", "starting_structure": "a calculated one from the Materials Project"}, "values": {"gap_slope_with_pressure_meV_per_GPa": -245, "gap_slope_with_log_volume_eV": 4.53, "least_direct_gap_slope_with_log_volume_eV": 1.87, "hydrostatic_bulk_modulus_GPa": 18.5}, "ground_state": {"method": "r²SCAN+rVV10", "program": "dft", "energy_above_hull_meV_per_atom": 90, "band_gap_eV": 1.67, "band_gap_with_spin_orbit_eV": 1.62, "magnetic_order": "none"}, "notes_on_the_results": {"notes": ["With 2% less and more volume (steps of 0.02 in ln V), and the shape and atoms relaxed, the pressure changes by +0.41 and −0.33 GPa, which is a bulk modulus of 18.5 GPa. Each 1% of volume changes a by −0.12%, b by 0.79% and c by 0.38%, and the angles too.", "The r²SCAN+rVV10 gap changes by −88 meV when squeezed and by +93 meV when stretched, so dE/d ln V is 4.53 eV and dE/dP is −244.9 meV per GPa.", "The least direct gap changes by −36 meV when squeezed and by +39 meV when stretched, so its dE/d ln V is 1.87 eV and its dE/dP is −101.4 meV per GPa."]}, "run_times": {"this_property": ["r²SCAN+rVV10 relaxation in a fixed cell, 9 runs (12 atoms, 144 k-points): from 10 s (1 step) to 19 s (5 steps) on 16 vCPUs (AMD EPYC), summing to 2.0 min.", "r²SCAN+rVV10 single point with band energies, 3 runs (12 atoms, bands at 56 k-points): from 7 s (45 k-points) to 10 s (36 k-points) on 16 vCPUs (AMD EPYC), summing to 24 s.", "Together these used 39 vCPU-minutes."]}}